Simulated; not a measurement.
{"formula": "AgSbS2", "space_group": "C2/c", "property": "effective masses", "method": {"name": "r²SCAN without spin–orbit coupling or phonons, as the bare bands' conductivity masses, averaged over each edge's carriers at 300 K", "program": "The DFT code and BoltzTraP2 26.3.1", "known_error": "In our tests against HSE06 with spin–orbit coupling, r²SCAN's mean masses were 8% off for the electrons of 12 semiconductors and 13% off for the holes of nine, which were mostly too light."}, "notes": ["A carrier's mass is the harmonic mean over directions.", "The distance to the next band is the least at one k-point, among the states within 0.1 eV of the edge.", "Spin–orbit coupling on its heavy atoms can change the masses markedly.", "Coordinates of k are in the reciprocal axes of the conventional cell.", "The remaining notes are on the crystal's structure and ground state.", "r²SCAN puts Cu's and Ag's filled d levels too high, so such a compound's gap is typically 0.6 to 1.1 eV too narrow, and can close."], "caution": "The crystal's structure or ground state is in some doubt; see the notes after the results.", "structure": {"cell": {"a": 12.797, "b": 4.626, "c": 13.273, "beta": 98.65}, "sites": [["Ag", "4a", 0, 0, 0], ["Ag", "4e", 0, 0.4914, 0.25], ["Sb", "8f", 0.2452, 0.0246, 0.8723], ["S", "8f", 0.1088, 0.3074, 0.4142], ["S", "8f", 0.1439, 0.1524, 0.699]], "relaxed_in": "r²SCAN", "starting_structure": "a calculated one from the Materials Project"}, "values": {"electron_mass_mₑ": 0.71, "electron_masses_by_direction_mₑ": {"along b": 0.49, "along c": 0.56, "normal to the bc plane": 2.6}, "electron_density_of_states_mass_mₑ": 1.2, "effective_density_of_conduction_states_at_300_K_per_cm3": 3.4e+19, "conduction_bottom_at": "near k = (0.37, 0, 0.12)", "distance_to_the_next_conduction_band_eV": 0.16, "hole_mass_mₑ": 1.4, "hole_masses_by_direction_mₑ": {"along b": 1.2, "at 4° from the normal to the ab plane": 1.3, "at 4° from a": 2.1}, "hole_density_of_states_mass_mₑ": 2.8, "effective_density_of_valence_states_at_300_K_per_cm3": 1.2e+20, "valence_top_at": "near k = (0.03, 0.32, 0)", "distance_to_the_next_valence_band_eV": 0.09}, "ground_state": {"method": "r²SCAN", "program": "dft", "energy_above_hull_meV_per_atom": 0, "magnetic_order": "none"}, "notes_on_the_results": {"notes": ["The remaining notes are on the crystal's structure and ground state.", "The crystal's relaxation began in space group Cc with 16 atoms in the primitive cell, and ended within 0.03 Å of the higher symmetry of space group C2/c.", "Learned potentials relaxed some other structures of this formula and put them higher, and DFT didn't calculate them, so one may still be lower."]}, "run_times": {"this_property": ["r²SCAN single point with band energies, 6 runs (16 atoms, 30 k-points): from 18 s (bands at 50 k-points) to 70 s (bands at 167 k-points) on 16 vCPUs (AMD EPYC), summing to 4.8 min.", "r²SCAN single point with band energies (16 atoms, 30 k-points, bands at 2 k-points): 17 s on 4 vCPUs (AMD EPYC).", "BoltzTraP2, band interpolation and Boltzmann transport (16 atoms, 7 bands, 720 irreducible k-points): 35 s on 4 vCPUs (AMD EPYC).", "Together these used 81 vCPU-minutes."]}}